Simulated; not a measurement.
{"step": "CH3OH* → CH2OH* + H*", "face": "RhAl(110)", "about": "Part of a network of reactions for the thermal atomic layer deposition of RhAl on itself. The slab was cut from the crystal at rev-vdW-DF2's lattice (a = 2.990 Å), and is 6.4 Å thick, with its lowest 50% of atoms held and Al and Rh outermost. In rev-vdW-DF2 it had the lowest surface energy of 8 endings of 5 low-index faces that aren't polar, each in its smallest cell, at chemical potentials midway between those of the film's equilibria with its two neighbouring solids. In rev-vdW-DF2's tests of this slab with Cl, CO and an adatom, a finer k-mesh than the energies' moved an energy of adsorption by up to 0.04 eV (2.3%), a wider cell (where the site was the same) by 0.009 eV (0.5%), and more held layers by 0.06 eV (3.7%), where the percentages are of those energies' mean size.", "method": "Plane-wave PAW DFT in our DFT code. rev-vdW-DF2 made the structures and vibrations, from starts that learned potentials proposed, and r²SCAN+rVV10, optB88-vdW and RPBE are single points on those structures. optB88-vdW is close kin to rev-vdW-DF2, so their agreement shows little, and RPBE has no dispersion, so it binds large fragments too weakly. A star marks what is adsorbed. Each fragment is alone in its cell on a clean face, where a film that grows is crowded and rough. Energies are electronic, with no zero-point energy unless they say so. The slab is Al32Rh32, with its lowest 32 atoms held, in a cell of 1.01 nm² by 22.5 Å, with a dipole correction. Its k-mesh is 2×2 shifted for structures and 3×3 for energies, which are extrapolated from a Gaussian smearing of 0.2 eV. Each energy had a search for lower electronic states. rev-vdW-DF2's also tested for a magnet, and the other methods have spin only where it found one. Wavenumbers are with the slab held still, so by the reduced mass the stretch of a bond to one of its atoms is too low, by up to about half where that atom is much the lighter. Reactants and products are each at their lowest found, and apart, from runs that aren't among those timed here. Free molecules and solids were relaxed in rev-vdW-DF2 too, in cells and meshes of their own, and each method has one cutoff for them and the slab. Atoms count as bonded within 1.22 times the sum of their covalent radii plus 0.1 Å, and hollows of different stacking aren't told apart.", "search": "The learned potential PET-MAD began 18 scans and 40 guesses with the bonds half made, and refined the lowest, which it also tried at 24 other places. Another learned potential climbed from 32 copies of the lowest tops. DFT tried 4 of the lowest paths, and a lower one may exist. Moves between sites and conformers are taken to be faster than the step. One calculator jumped between all these structures, which is the likely cause of any warning on its trajectory's energy.", "known_errors": ["Against 15 barriers of small molecules on Ru, Rh, Ir and NiAl, derived from measurements (three are those of functionals that match molecular beams, one of them RPBE), the mean absolute error was 0.41 eV (46% of the mean size) in rev-vdW-DF2, 0.50 (55%) in r²SCAN+rVV10, 0.35 (39%) in optB88-vdW and 0.16 (18%) in RPBE. On average rev-vdW-DF2 put the 7 from the gas 0.56 eV (77%) too low, the 5 splittings on the surface 0.29 eV (31%) too low and the 3 recombinations 0.28 eV (22%) too high. In rev-vdW-DF2, 29 differences between them of over 0.2 eV (0.87 on average) were 58% off, and 86% had the right sign. So rev-vdW-DF2 missed our pass mark (0.2 eV and 25%, with differences under 50% off and 85% right in sign). RPBE met it. Trends between faces are barely tested. No measured case had a halogen, a precursor or a large ligand, or was on Mo or a silicide.", "A random 162 steps were searched again on PET-MAD alone, about three times as hard and from another seed. In rev-vdW-DF2 its top was over 0.1 eV lower (about 14% of a typical barrier) in 24, and that much higher in 11. Only 10 of the lower ones were converged saddles that lead to the products, and those were at most 0.5 eV lower.", "As a test of the program alone, VASP made r²SCAN+rVV10 single points on the same structures for 1099 steps of smaller fragments without spin. Its barriers differed from our DFT code's by a mean 0.004 eV (0.6% of their mean size), and by at most 0.03."], "outcome": "The top is a saddle that was converged on DFT's forces, with a negative curvature along its mode. DFT relaxations from its two sides gave the structures before and after it. Those could stop at 0.05 eV/Å, so either may be a shelf and no true minimum.", "top_above_the_reactants_eV": {"rev-vdW-DF2": 0.89, "r²SCAN+rVV10": 0.85, "optB88-vdW": 1.02, "RPBE": 1.1, "range": "0.25 eV, 26% of their mean size (0.17 eV without RPBE)"}, "top_above_the_free_molecule_eV": {"rev-vdW-DF2": 0.19, "r²SCAN+rVV10": 0.07, "optB88-vdW": 0.27, "RPBE": 0.93, "range": "0.86 eV, 236% of their mean size (0.20 eV without RPBE)", "signs": "agree"}, "reaction_energy_eV": {"rev-vdW-DF2": 0.02, "r²SCAN+rVV10": -0.08, "optB88-vdW": 0.12, "RPBE": 0.26, "range": "0.34 eV, 283% of their mean size (0.20 eV without RPBE)", "signs": "differ"}, "rates": {"about": "By transition-state theory, at kT/h over the highest in free energy of the top and the two sides, with no tunnelling, diffusion or count of equivalent paths. Where two fragments meet, a constant is per site, and is to be multiplied by both coverages. The adsorbate's atoms vibrate harmonically on a rigid slab, with imaginary modes and those under 50 cm⁻¹ raised to that, which understates the entropy of what is loosely bound.", "°C": [200, 300, 400], "forward": {"rev-vdW-DF2_zero_point_change_to_the_top_eV": -0.16, "rev-vdW-DF2_prefactor_over_the_top_at_300_°C_per_s": "5.0e+11", "log10_rate_constant_per_s": {"rev-vdW-DF2": [3.9, 5.3, 6.2], "r²SCAN+rVV10": [4.3, 5.6, 6.5], "optB88-vdW": [2.5, 4.1, 5.3], "RPBE": [1.6, 3.4, 4.7], "range": [2.7, 2.2, 1.8], "range_without_RPBE": [1.8, 1.5, 1.2]}}, "backward": {"rev-vdW-DF2_zero_point_change_to_the_top_eV": 0.0, "rev-vdW-DF2_prefactor_over_the_top_at_300_°C_per_s": "8.5e+12", "log10_rate_constant_per_s": {"rev-vdW-DF2": [3.6, 5.3, 6.4], "r²SCAN+rVV10": [3.0, 4.8, 6.0], "optB88-vdW": [3.2, 5.0, 6.2], "RPBE": [3.9, 5.5, 6.7], "range": [0.9, 0.7, 0.7], "range_without_RPBE": [0.6, 0.5, 0.4]}}, "from_the_gas": {"about": "Of an ideal gas that is trapped at every collision, and then either leaves or takes this step, on 15 sites a nm².", "collisions_per_site_and_s_at_10_Pa": [14000.0, 13000.0, 12000.0], "log10_chance_per_collision": {"rev-vdW-DF2": [-5.3, -5.0, -4.8], "r²SCAN+rVV10": [-4.1, -4.0, -3.9], "optB88-vdW": [-6.2, -5.8, -5.4], "RPBE": [-13.2, -11.5, -10.3], "range": [9.1, 7.5, 6.4], "range_without_RPBE": [2.1, 1.8, 1.5]}}}, "in_rev-vdW-DF2": {"apart": {"CH3OH*": "O to 1 Al", "CH2OH*": "C to 1 Rh; O to 1 Al", "H*": "H to 1 Al and 2 Rh"}, "along_the_path": {"before": {"eV_against_the_top_on_the_structures_mesh": -0.94, "parting_C1–H4_Å": 1.1, "bonded": "O to 1 Al"}, "top": {"eV_against_the_top_on_the_structures_mesh": 0.0, "parting_C1–H4_Å": 1.57, "bonded": "C to 1 Rh; H to 1 Rh; O to 1 Al"}, "after": {"eV_against_the_top_on_the_structures_mesh": -0.62, "parting_C1–H4_Å": 2.47, "bonded": "C to 1 Rh; H to 2 Rh; O to 1 Al"}}, "at_the_top": {"bonds_to_the_slab_Å": {"C1–Rh(s)": [2.26], "H4–Rh(s)": [1.64], "O5–Al(s)": [2.06]}, "own_bonds_Å": {"C1–H2": 1.1, "C1–H3": 1.09, "C1–O5": 1.46, "O5–H6": 0.99}, "bader_charge_e": -0.27, "bader_charges_e": {"C1": 0.27, "H2": 0.05, "H3": 0.07, "H4": -0.04, "O5": -1.18, "H6": 0.56}, "work_function_eV": {"clean": 5.05, "with_it": 4.39}, "d_band_centre_of_the_bonded_atoms_when_clean_eV": -1.61, "largest_move_of_a_slab_atom_Å": 0.18, "wavenumbers_cm-1": "938i 110 152 168 261 398 478 500 728 870 1070 1182 1290 1402 1822 2986 3076 3428", "structure_Å": "C1 0.00 0.00 2.13; H2 0.40 0.61 2.95; H3 0.16 -1.06 2.36; H4 0.84 0.98 1.24; O5 -1.45 0.20 2.07; H6 -1.67 1.15 2.24; Rh(s) 0.71 -0.06 -0.01; Al(s) -1.97 -0.06 0.10"}}, "notes": ["No barrier was sought between the gas and its adsorbed state."], "run_times": ["a search for a fragment's poses with the learned potential PET-MAD (70 atoms): 177 s on 16 vCPUs (Intel Xeon).", "a search for a step's saddles with the learned potential PET-MAD (70 atoms): 1,010 s on 16 vCPUs (AMD EPYC).", "rev-vdW-DF2 search for a saddle and its ends in our DFT code, with the learned potential PET-MAD choosing the steps, 2 runs (70 atoms): 280 to 837 s each on 16 vCPUs (AMD EPYC, Intel Xeon).", "rev-vdW-DF2 relaxation of a slab in our DFT code (64 atoms): 21 s on 16 vCPUs (AMD EPYC).", "rev-vdW-DF2 single point on a slab in our DFT code, with a search for lower electronic states, 3 runs (64 to 70 atoms): 12 to 139 s each on 16 vCPUs (AMD EPYC).", "r²SCAN+rVV10 single point on a slab in our DFT code, with a search for lower electronic states, 2 runs (64 to 70 atoms): 55 to 116 s each on 16 vCPUs (AMD EPYC, Intel Xeon).", "optB88-vdW single point on a slab in our DFT code, with a search for lower electronic states, 2 runs (64 to 70 atoms): 19 to 36 s each on 16 vCPUs (AMD EPYC).", "RPBE single point on a slab in our DFT code, with a search for lower electronic states, 2 runs (64 to 70 atoms): 16 to 21 s each on 16 vCPUs (AMD EPYC).", "searches for saddles and their ends with a learned potential, and not DFT (70 atoms): 22 s on one shared H100.", "rev-vdW-DF2 force constants of an adsorbate by finite differences in our DFT code (70 atoms): 354 s on 16 vCPUs (AMD EPYC)."]}